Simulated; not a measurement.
{"formula": "LaOs4Sb12", "space_group": "Im-3", "property": "relaxed structure and ground state", "method": {"name": "PBEsol", "program": "dft", "in_general": "The crystal is relaxed with density functional theory in a plane-wave PAW code, using PBEsol, a GGA functional, with spin. DFT starts from a learned potential's guess (PET-MAD or PET-OMat) where that lies near the starting structure, and from the starting structure too where the guess goes far. A few collinear magnetic orders are tried wherever a moment survives, and the relaxation keeps the starting symmetry unless such an order lowers it. All this is at 0 K, for perfectly ordered crystals, without zero-point energy, spin–orbit coupling, a Hubbard U or long-range dispersion forces."}, "values": {"volume_Å3_per_atom": 23.71, "density_g_per_cm3": 9.73, "formation_energy_eV_per_atom": -0.205, "band_gap_eV": 0.0, "magnetic_order": "none"}, "structure": {"cell": {"a": 9.307}, "sites": [["La", "2a", 0, 0, 0], ["Os", "8c", 0.25, 0.25, 0.25], ["Sb", "24g", 0, 0.1573, 0.3402]], "relaxed_in": "PBEsol", "starting_structure": "a calculated one from the Materials Project", "before_relaxation": {"space_group": "Im-3", "cell": {"a": 9.366}, "sites": [["La", "2a", 0, 0, 0], ["Os", "8c", 0.25, 0.25, 0.25], ["Sb", "24g", 0, 0.1574, 0.3404]]}}, "notes_on_the_results": {"notes": ["Relaxed LaOs₄Sb₁₂: space group Im-3, 17 atoms in the primitive cell, 23.71 Å³ per atom, 9.73 g/cm³", "Neighbours: La has 12 Sb at 3.49 Å [distorted icosahedron]. Os has 6 Sb at 2.62 Å [octahedron, angles 84 to 96°]. Sb has 2 Os at 2.62 Å (125° apart), 2 Sb at 2.93 and 2.97 Å and 1 La at 3.49 Å.", "Formation energy: −0.205 eV per atom, from double hcp La (space group P6_3/mmc), hcp Os (space group P6_3/mmc) and rhombohedral Sb (space group R-3m).", "Magnetism: no moments survive from a start with parallel spins.", "Band gap (PBEsol): none, so it is a metal. Its Fermi level lies about 0.5 eV below a gap of about 0.6 eV, with 1 hole between them for every 17 atoms. The density of states at the Fermi level, averaged over about 0.1 eV, is 0.59 per eV per atom."]}, "run_times": {"this_calculation": ["PBEsol single point, 4 runs (17 atoms): from 8 s (3×3×3 k-mesh, spin-polarised) to 15 s (6×6×6 k-mesh) on 4 vCPUs (AMD EPYC), summing to 43 s.", "PBEsol relaxation (17 atoms, 5×5×5 k-mesh, 5 steps): 11 s on 16 vCPUs (Intel Xeon).", "PBEsol single point with band energies (17 atoms, 5×5×5 k-mesh, bands at 35 k-points): 15 s on 4 vCPUs (AMD EPYC).", "Together these used 6.8 vCPU-minutes."]}}